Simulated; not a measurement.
{"formula": "Sc6MgSn", "space_group": "P4/mmm", "property": "magnetic moments under pressure", "method": {"name": "r²SCAN, from cells of slightly less and more volume with the shape and atoms relaxed, at 0 K", "program": "dft", "known_error": "In our tests of r²SCAN on three strongly magnetic metals, the net moment's fall with pressure was within 12% of the measured one in two of them, but three times too small in YFe₂, and in 29 crystals whose d ln m/d ln V was 1 or more, another meta-GGA found no magnetic order in half, and typically differed by a factor of two in the rest."}, "notes": ["The values leave out spin–orbit coupling.", "The remaining notes are on the crystal's structure and ground state.", "r²SCAN can give a metal moments that are too large, or that the real one lacks, and can choose the wrong order."], "values": {"log_moment_slope_with_log_volume": 0.45, "hydrostatic_bulk_modulus_GPa": 60.1}, "structure": {"cell": {"a": 4.531, "c": 9.208}, "sites": [["Sc", "1a", 0, 0, 0], ["Sc", "1b", 0, 0, 0.5], ["Sc", "4i", 0, 0.5, 0.2554], ["Mg", "1c", 0.5, 0.5, 0], ["Sn", "1d", 0.5, 0.5, 0.5]], "relaxed_in": "r²SCAN", "starting_structure": "a calculated one from the Alexandria database"}, "ground_state": {"method": "r²SCAN", "program": "dft", "energy_above_hull_meV_per_atom": 34, "magnetic_order": "ferromagnetic"}, "notes_on_the_results": {"notes": ["With 2% less and more volume (steps of 0.02 in ln V), and the shape and atoms relaxed, in the same magnetic order, the pressure changes by +1.25 and −1.16 GPa, which is a bulk modulus of 60.1 GPa. Each 1% of volume changes a by 0.32% and c by 0.36%.", "The integral of the spin density's size, which is 0.57 μB per atom, changes by −0.90% when squeezed and by +0.89% when stretched, so d ln m/d ln V is 0.45. The net moment changes by −0.034 and +0.034 μB per formula unit."]}, "run_times": {"this_property": ["r²SCAN relaxation in a fixed cell, 5 runs (8 atoms, 486 k-points, spin-polarised): from 11 s (1 step) to 22 s (3 steps) on 16 vCPUs (AMD EPYC), summing to 83 s."]}}